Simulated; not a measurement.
{"material": "amorphous In₄₂Ga₂₈Sn₁₉Zn₁₁ oxide", "family": "amorphous oxide semiconductors", "design": {"base": "In", "second": "Zn", "second_percent": 11, "third": "Sn", "third_percent": 19, "fourth": "Ga", "fourth_percent": 28}, "nominal_atomic_percent": {"Ga": 11.02, "In": 16.54, "O": 60.63, "Sn": 7.48, "Zn": 4.33}, "method": "One cell of this glass, which learned potentials quenched from the melt and DFT then relaxed. One cell's values scatter about the glass's. Springs kept the hot anions from pairing. So fast a quench leaves more disorder than a real glass has, and the composition may really crystallise or unmix. VASP then calculated the cells in r²SCAN+rVV10 at one k-point, without spin. A cell counts as relaxed if no force is over 0.15 eV/Å. A learned potential proposes how the ions follow a strain or a field, and directions in which it slides are pinned. That can leave one cell's modulus a fifth too high. The moduli are Voigt's averages, an upper bound. Neighbours are counted within 1.32 times the cation's usual distance to its three nearest anions, and their means are over the cations. The mean bond length averages each kind of bond's median. The formation energy is from the elements' crystals and molecules, whose runs had their own cutoff and k-meshes, with no correction. The electrons' responses are plain r²SCAN's. The spectrum is of independent electrons on a finer mesh, with the empty bands raised by HSE06's shift. Tauc's line is fitted where α is 30,000 to 200,000 per cm, and no gap is given where it ends well below the cells' lowest transitions. The index is at 633 nm, from ε∞ in a finite field, with that spectrum's dispersion.", "check_against_measurements": {"summary": "Against measurements on dense films and bulk glasses of oxides and oxynitrides, this method's mean error, and its root-mean-square error in a change, were: density 1% low and 5% (45 cases); Young's modulus 18% low and 21% (29 cases); index 1% high and 3% (34 cases); dielectric constant κ 3% low and 37% (76 cases); Tauc gap 13% low and 23% (31 cases, and 1 with no value). Over amorphous materials of all sorts, they were 1% high and 2% for 50 bond lengths, and 1% high and 13% for 53 coordination numbers. No formation energy or thermal conductivity was compared.", "properties": {"density": {"bar": "met", "least_change_taken_as_resolved": "12%"}, "Young's modulus": {"bar": "missed, with an error in a change of 21% (23% among films), against a bar of 11% and 64% for predicting no change", "least_change_taken_as_resolved": "26%"}, "refractive index": {"bar": "missed, with an error in a change of 4.1% among films, against a bar of 3.5% and 19% for predicting no change", "least_change_taken_as_resolved": "7%"}, "dielectric constant κ": {"bar": "missed, with an error in a change of 37% (45% among films), against a bar of 15% and 90% for predicting no change", "least_change_taken_as_resolved": "57%"}, "mean bond length": {"bar": "missed, with an error in a change of 2.7% among films, against a bar of 2% and 22% for predicting no change", "least_change_taken_as_resolved": "4%"}, "mean coordination number": {"bar": "missed, with an error in a change of 13% (15% among films), against a bar of 10% and 69% for predicting no change", "least_change_taken_as_resolved": "17%"}}}, "atoms_in_the_cell": {"Ga": 11, "In": 17, "O": 62, "Sn": 8, "Zn": 4}, "density_g_per_cm3": 6.163, "youngs_modulus_gpa": 109.273, "mean_coordination": 5.25, "mean_bond_length_angstrom": 2.051, "formation_energy_ev_per_atom": -1.824, "bulk_modulus_gpa": 102.894, "shear_modulus_gpa": 41.297, "failures": [], "structure_from_the_learned_potential": {"cubic_cell_side_angstrom": 11.009, "positions_angstrom": {"Ga": [[10.009, 7.554, 1.594], [10.023, 8.045, 7.081], [4.754, 2.447, 0.161], [8.141, 0.403, 8.339], [7.27, 8.351, 1.738], [4.016, 7.129, 9.881], [3.266, 0.807, 2.531], [6.426, 10.94, 2.831], [6.622, 5.715, 8.384], [10.387, 0.744, 1.786], [10.932, 10.876, 7.325]], "In": [[1.776, 9.172, 1.519], [9.853, 9.964, 10.405], [7.798, 1.0, 5.488], [7.341, 5.183, 0.939], [5.578, 2.814, 3.254], [0.551, 7.155, 9.508], [2.091, 0.629, 10.118], [2.576, 4.605, 4.108], [8.215, 4.176, 5.71], [10.711, 4.23, 1.32], [1.352, 8.13, 4.736], [6.952, 8.143, 5.901], [7.435, 8.11, 9.614], [2.632, 1.716, 5.73], [2.623, 5.974, 1.271], [5.17, 3.595, 6.386], [3.285, 6.353, 6.952]], "O": [[7.441, 10.407, 4.264], [6.559, 4.537, 2.879], [6.324, 6.825, 1.833], [9.202, 3.338, 0.14], [10.691, 2.43, 2.435], [9.894, 5.238, 5.131], [3.58, 5.26, 10.554], [1.942, 1.207, 3.723], [7.265, 6.135, 4.939], [0.422, 9.129, 6.4], [6.309, 3.458, 0.263], [2.95, 7.789, 0.439], [3.799, 5.859, 2.972], [9.358, 5.782, 1.77], [8.734, 8.178, 2.936], [7.976, 2.058, 9.299], [0.156, 8.243, 0.257], [1.238, 10.434, 8.635], [9.072, 10.817, 6.762], [6.899, 4.26, 7.35], [5.572, 8.135, 4.255], [0.803, 2.582, 9.916], [0.526, 10.865, 0.612], [1.143, 3.416, 5.203], [5.756, 0.939, 10.775], [0.656, 1.099, 6.189], [3.146, 10.812, 0.945], [4.045, 2.385, 1.875], [0.473, 7.908, 2.812], [1.425, 4.727, 2.331], [4.729, 0.191, 3.642], [3.341, 10.823, 6.227], [3.309, 2.442, 10.074], [10.357, 0.032, 3.515], [7.473, 7.261, 7.691], [9.044, 8.205, 5.539], [5.399, 8.318, 10.149], [4.573, 5.448, 5.516], [8.924, 0.406, 0.749], [4.036, 2.137, 7.302], [8.579, 8.305, 0.412], [7.015, 1.589, 2.31], [9.986, 3.728, 7.585], [6.629, 2.749, 5.106], [10.874, 6.471, 7.598], [6.671, 0.988, 7.301], [3.879, 10.557, 9.12], [3.914, 3.041, 4.623], [7.402, 5.979, 10.026], [2.081, 4.601, 7.724], [1.65, 6.071, 5.415], [6.184, 9.757, 1.522], [4.824, 6.154, 8.378], [2.692, 9.26, 3.535], [9.242, 2.409, 5.041], [5.581, 9.641, 6.455], [3.099, 8.258, 6.077], [2.504, 7.504, 8.707], [10.064, 0.68, 8.927], [0.792, 5.299, 10.592], [7.785, 10.137, 9.555], [9.942, 8.498, 8.864]], "Sn": [[4.211, 9.523, 4.865], [0.325, 4.834, 6.513], [4.862, 0.253, 7.571], [7.539, 1.801, 0.276], [9.895, 2.711, 9.282], [5.634, 6.159, 3.696], [0.019, 1.815, 4.378], [2.186, 4.074, 9.653]], "Zn": [[9.018, 6.619, 4.13], [5.007, 10.108, 10.859], [9.284, 9.629, 4.19], [2.46, 9.308, 7.688]]}}, "structure_relaxed_by_dft": {"cubic_cell_side_angstrom": 10.987, "positions_angstrom": {"Ga": [[10.003, 7.549, 1.586], [9.987, 8.02, 7.064], [4.727, 2.453, 0.152], [8.121, 0.403, 8.319], [7.261, 8.341, 1.727], [4.023, 7.099, 9.863], [3.252, 0.792, 2.533], [6.42, 10.912, 2.833], [6.624, 5.695, 8.362], [10.361, 0.744, 1.787], [10.908, 10.838, 7.307]], "In": [[1.796, 9.15, 1.514], [9.84, 9.954, 10.376], [7.777, 0.996, 5.475], [7.343, 5.158, 0.938], [5.555, 2.806, 3.253], [0.553, 7.148, 9.481], [2.069, 0.617, 10.107], [2.572, 4.595, 4.099], [8.183, 4.176, 5.657], [10.686, 4.222, 1.325], [1.346, 8.121, 4.731], [6.947, 8.148, 5.866], [7.452, 8.09, 9.58], [2.62, 1.732, 5.742], [2.598, 5.967, 1.269], [5.157, 3.6, 6.388], [3.282, 6.344, 6.93]], "O": [[7.426, 10.363, 4.272], [6.559, 4.517, 2.874], [6.324, 6.805, 1.823], [9.162, 3.357, 0.148], [10.663, 2.434, 2.436], [9.878, 5.228, 5.109], [3.565, 5.227, 10.543], [1.933, 1.213, 3.727], [7.26, 6.129, 4.91], [0.41, 9.111, 6.379], [6.285, 3.458, 0.256], [2.982, 7.776, 0.446], [3.798, 5.834, 2.948], [9.345, 5.775, 1.801], [8.732, 8.189, 2.921], [7.944, 2.068, 9.276], [0.187, 8.231, 0.251], [1.203, 10.372, 8.656], [9.042, 10.77, 6.739], [6.909, 4.238, 7.329], [5.549, 8.129, 4.233], [0.776, 2.58, 9.913], [0.533, 10.847, 0.62], [1.136, 3.415, 5.198], [5.727, 0.936, 10.73], [0.653, 1.101, 6.192], [3.152, 10.783, 0.933], [4.023, 2.378, 1.873], [0.502, 7.869, 2.804], [1.424, 4.699, 2.328], [4.727, 0.207, 3.652], [3.336, 10.821, 6.221], [3.273, 2.425, 10.048], [10.339, 0.033, 3.519], [7.46, 7.25, 7.654], [9.031, 8.17, 5.509], [5.41, 8.293, 10.107], [4.576, 5.45, 5.497], [8.904, 0.409, 0.736], [4.028, 2.146, 7.32], [8.581, 8.3, 0.401], [7.005, 1.586, 2.303], [9.973, 3.731, 7.58], [6.606, 2.737, 5.093], [10.859, 6.456, 7.587], [6.652, 1.002, 7.283], [3.841, 10.516, 9.088], [3.903, 3.037, 4.633], [7.416, 5.96, 10.005], [2.076, 4.585, 7.703], [1.652, 6.067, 5.4], [6.156, 9.74, 1.512], [4.812, 6.093, 8.362], [2.68, 9.277, 3.529], [9.228, 2.401, 5.05], [5.575, 9.627, 6.459], [3.093, 8.251, 6.067], [2.508, 7.476, 8.691], [10.036, 0.689, 8.903], [0.781, 5.292, 10.576], [7.741, 10.126, 9.541], [9.882, 8.474, 8.851]], "Sn": [[4.2, 9.514, 4.865], [0.322, 4.827, 6.494], [4.852, 0.263, 7.57], [7.506, 1.793, 0.27], [9.855, 2.721, 9.269], [5.625, 6.151, 3.676], [0.021, 1.816, 4.375], [2.167, 4.061, 9.628]], "Zn": [[9.008, 6.587, 4.07], [4.999, 10.07, 10.828], [9.29, 9.61, 4.205], [2.495, 9.301, 7.712]]}}, "run_times": ["melt and quench on the learned potential PET-MAD-S 1.6 (with VASP's single points, to correct its pressure), 6 runs (99 to 104 atoms): 1,658 to 16,953 s each on 16 vCPUs (AMD EPYC, Intel Xeon).", "r²SCAN+rVV10 relaxation in VASP, 6 runs (99 to 104 atoms): 1,708 to 7,082 s each on 16 vCPUs (AMD EPYC, Intel Xeon).", "r²SCAN response to a field in VASP, 4 runs (99 to 102 atoms): 1,848 to 3,681 s each on 16 vCPUs (AMD EPYC, Intel Xeon).", "r²SCAN+rVV10 force constants in VASP, 4 runs (99 to 102 atoms): 1,327 to 2,480 s each on 16 vCPUs (AMD EPYC, Intel Xeon).", "r²SCAN+rVV10 elastic constants in VASP, 6 runs (99 to 104 atoms): 3,019 to 7,775 s each on 16 vCPUs (AMD EPYC, Intel Xeon).", "HSE06 levels in VASP, 4 runs (99 to 102 atoms): 190 to 412 s each on 16 vCPUs (AMD EPYC, Intel Xeon).", "r²SCAN optical spectrum in VASP, 4 runs (99 to 102 atoms): 1,731 to 2,382 s each on 16 vCPUs (AMD EPYC)."]}